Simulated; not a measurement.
{"formula": "Li4Mg2PbSn", "space_group": "P-4m2", "property": "relaxed structure and formation energy", "method": {"name": "r²SCAN", "program": "dft", "known_error": "On alloys and other crystals with few anions or none in our tests, it missed measured formation enthalpies by 0.05 eV per atom and volumes by 1.5% on average. Its competing phases and elements may have used any of our builds. Put on one zero, their energies agreed within 0.13 meV per atom in nine of ten, but about one magnetic run in fifty ended in another state."}, "notes": ["A learned potential took the relaxation's first steps, and DFT finished it. No distortion of lower symmetry was looked for, except any that an order of spins or orbitals brings, so the crystal may be unstable against one.", "The hull is built from a list of measured and predicted phases of these elements, in the same method. Most of those were relaxed by a learned potential and then loosely by DFT, which in a few left the potential's cell as it was.", "Without spin–orbit coupling, which lowers free atoms of Tl, Pb, Bi and Po, the cohesive energy is too high.", "The states at the Fermi level are averaged over about 0.1 eV.", "A label such as Li1 counts that element's sites, in the structure's order.", "The formation energy is relative to bcc Li, hcp Mg, fcc Pb and grey Sn.", "Our list of phases has no other structure of this formula, so none was compared.", "r²SCAN puts grey tin, the reference for Sn, about 0.1 eV per atom too far below white tin, the metal (against the real difference in Mehl et al., arXiv:2010.07168). So a metal's formation energy can be about 0.1 eV too high for each Sn atom, as our fit to measured intermetallics also finds, with a wide scatter. That changes its energy above the hull only where elemental Sn is a competing phase."], "structure": {"cell": {"a": 4.818, "c": 6.818}, "sites": [["Li", "1a", 0, 0, 0], ["Li", "1c", 0.5, 0.5, 0.5], ["Li", "2g", 0, 0.5, 0.2519], ["Mg", "2g", 0, 0.5, 0.7477], ["Pb", "1b", 0.5, 0.5, 0], ["Sn", "1d", 0, 0, 0.5]], "relaxed_in": "r²SCAN", "before_relaxation": {"source": "a calculated one from the Open Quantum Materials Database", "space_group": "P-4m2", "cell": {"a": 4.79, "c": 6.779}, "sites": [["Li", "1a", 0, 0, 0], ["Li", "1c", 0.5, 0.5, 0.5], ["Li", "2g", 0, 0.5, 0.2517], ["Mg", "2g", 0, 0.5, 0.7471], ["Pb", "1b", 0.5, 0.5, 0], ["Sn", "1d", 0, 0, 0.5]]}}, "values": {"formation_energy_eV_per_atom": -0.368, "energy_above_hull_meV_per_atom": 4, "cohesive_energy_eV_per_atom": 2.34, "band_gap_eV": 0.0, "states_at_fermi_level_per_eV_per_atom": 0.07, "unenhanced_sommerfeld_coefficient_mJ_per_K2_per_mol_of_atoms": 0.15, "density_g_per_cm3": 4.22, "volume_Å3_per_atom": 19.78, "magnetic_order": "none", "formation_energy_with_spin_orbit_eV_per_atom": -0.373, "band_gap_with_spin_orbit_eV": 0.0, "states_at_fermi_level_with_spin_orbit_per_eV_per_atom": 0.08, "dimensions_of_bonding": 3, "is_polar": false, "nearest_neighbours_Å": {"Li–Li": 2.94, "Li–Mg": 2.94, "Mg–Sn": 2.94, "Li–Pb": 2.96}, "neighbours": {"Li1": "4 Li at 2.96 Å, 4 Mg at 2.96 Å, 4 Pb at 3.41 Å and 2 Sn at 3.41 Å", "Li2": "4 Mg at 2.94 Å, 4 Li at 2.94 Å, 4 Sn at 3.41 Å and 2 Pb at 3.41 Å", "Li3": "4 Li (2 at 2.94 and 2 at 2.96 Å), 2 Sn at 2.94 Å, 2 Pb at 2.96 Å and 6 Mg (1 at 3.38, 4 at 3.41 and 1 at 3.44 Å)", "Mg": "10 Li (4 at 2.94 to 2.96 and 6 at 3.38 to 3.44 Å), 2 Sn at 2.94 Å and 2 Pb at 2.96 Å", "Pb": "10 Li (4 at 2.96 and 6 at 3.41 Å) and 4 Mg at 2.96 Å", "Sn": "4 Mg at 2.94 Å and 10 Li (4 at 2.94 and 6 at 3.41 Å)"}, "lowest_mixture_of_other_formulas": [{"formula": "Li2MgPb", "space_group": "P-43m", "share_of_atoms": 0.5, "formation_energy_eV_per_atom": -0.344, "structure_is_by_analogy": true}, {"formula": "Li2MgSn", "space_group": "P-43m", "share_of_atoms": 0.5, "formation_energy_eV_per_atom": -0.4, "structure_is_by_analogy": true}], "energy_above_that_mixture_meV_per_atom": 4}, "notes_on_the_results": {"notes": ["The values with spin–orbit coupling rest on a further run, with no atom moved. All the others leave it out. The coupling's change in the states at the Fermi level is only rough, above all near a band's edge, since its tetrahedra aren't corrected for the bands' curvature. The states vary steeply with energy near the Fermi level, so their average can be far from the density at that level itself.", "The Li₂MgPb in the mixture lies 35 meV per atom below a measured form, which is in space group Fm-3m (COD 1522014).", "No moments survive from a start with parallel spins.", "It has no gap, as the valence and conduction bands overlap, by at least 0.27 eV.", "With spin–orbit coupling it has no gap, as the valence and conduction bands overlap by at least 0.51 eV. Without it there is none, as they overlap by at least 0.27 eV. The two overlaps come from different k-points, so a change in them needn't all be the coupling's."]}, "run_times": {"relaxation_and_ground_state": ["The learned potential PET-MAD, first guess at the structure, which DFT may not use (8 atoms): 14 s on 4 vCPUs (AMD EPYC).", "r²SCAN single point, 4 runs (8 atoms): from 6 s (192 k-points, light settings) to 17 s (64 k-points, spin-polarised) on 4 vCPUs (Intel Xeon), summing to 48 s.", "r²SCAN relaxation (8 atoms, 256 k-points, 5 steps): 21 s on 4 vCPUs (Intel Xeon).", "r²SCAN single point with band energies, 2 runs (8 atoms, 256 k-points): 15 s (bands at 30 k-points) and 20 s (bands at 149 k-points) on 4 vCPUs (Intel Xeon).", "r²SCAN single point with band energies (8 atoms, 256 k-points, bands at 443 k-points): 12 s on 16 vCPUs (Intel Xeon).", "r²SCAN single point with density of states (8 atoms, 108 k-points, 864-point k-mesh for the density of states): 16 s on 4 vCPUs (Intel Xeon).", "r²SCAN+SOC single point with density of states (8 atoms, 108 k-points, 864-point k-mesh for the density of states): 17 s on 16 vCPUs (Intel Xeon).", "r²SCAN+SOC single point with band energies (8 atoms, 108 k-points, bands at 12 k-points): 40 s on 4 vCPUs (Intel Xeon).", "Together these used 19 vCPU-minutes."]}}